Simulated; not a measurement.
{"formula": "ScGe", "space_group": "Cmcm", "property": "relaxed structure and formation energy", "method": {"name": "r²SCAN", "program": "dft", "known_error": "On alloys and other crystals with few anions or none in our tests, it missed measured formation enthalpies by 0.05 eV per atom and volumes by 1.5% on average. Its competing phases and elements may have used any of our builds. Put on one zero, their energies agreed within 0.13 meV per atom in nine of ten, but about one magnetic run in fifty ended in another state."}, "notes": ["A learned potential took the relaxation's first steps, and DFT finished it. No distortion of lower symmetry was looked for, except any that an order of spins or orbitals brings, so the crystal may be unstable against one.", "The hull is built from a list of measured and predicted phases of these elements, in the same method. Most of those were relaxed by a learned potential and then loosely by DFT, which in a few left the potential's cell as it was.", "In our tests the cohesive energies of 22 transition metals missed by 0.4 eV per atom on average, and a compound carries its elements' errors in proportion.", "The states at the Fermi level are averaged over about 0.1 eV.", "A label such as Sc1 counts that element's sites, in the structure's order.", "A crystal with this formula and space group has been made, but this one began from another, predicted structure, and needn't have the same arrangement of atoms.", "The formation energy is relative to hcp Sc (ferromagnetic in r²SCAN, unlike the real metal; the moments lower that metal by about 40 meV per Sc atom) and diamond Ge."], "values": {"formation_energy_eV_per_atom": -0.855, "energy_above_hull_meV_per_atom": 39, "cohesive_energy_eV_per_atom": 4.81, "band_gap_eV": 0.0, "states_at_fermi_level_per_eV_per_atom": 0.53, "unenhanced_sommerfeld_coefficient_mJ_per_K2_per_mol_of_atoms": 1.24, "density_g_per_cm3": 5.1, "volume_Å3_per_atom": 19.15, "magnetic_order": "none", "dimensions_of_bonding": 3, "is_polar": false, "nearest_neighbours_Å": {"Ge–Ge": 2.57, "Sc–Ge": 2.77}, "neighbours": {"Sc1": "8 Ge (4 at 2.81 and 4 at 3.04 Å) and 5 Sc (2 at 3.26, 1 at 3.27 and 2 at 3.51 Å)", "Sc2": "6 Ge (2 at 2.77 and 4 at 2.80 Å) and 3 Sc (1 at 3.27 and 2 at 3.51 Å)", "Ge": "2 Ge at 2.57 and 2.64 Å and 7 Sc at 2.77 to 3.04 Å"}, "lowest_mixture_of_other_formulas": [{"formula": "Sc11Ge10", "space_group": "I4/mmm", "share_of_atoms": 0.75, "formation_energy_eV_per_atom": -0.891, "structure_is_from": "the Materials Project"}, {"formula": "Sc3Ge4", "space_group": "Cmcm", "share_of_atoms": 0.25, "formation_energy_eV_per_atom": -0.741, "structure_is_by_analogy": true}], "energy_above_that_mixture_meV_per_atom": -2}, "structure": {"cell": {"a": 4.069, "b": 12.267, "c": 6.139}, "sites": [["Sc", "4c", 0, 0.0452, 0.25], ["Sc", "4c", 0, 0.7783, 0.25], ["Ge", "8f", 0, 0.3942, 0.0405]], "relaxed_in": "r²SCAN", "before_relaxation": {"source": "a calculated one from the Alexandria database", "space_group": "Cmcm", "cell": {"a": 4.067, "b": 12.344, "c": 6.177}, "sites": [["Sc", "4c", 0, 0.0446, 0.25], ["Sc", "4c", 0, 0.7776, 0.25], ["Ge", "8f", 0, 0.3938, 0.0407]]}}, "notes_on_the_results": {"notes": ["The crystal lies 39 meV per atom above another structure of this formula, one from the Materials Project in space group Cmcm too but with its atoms arranged differently. That structure has a formation energy of −0.895 eV per atom and 19.1 Å³ per atom, and is listed with 4 atoms in its primitive cell. On its own mesh of k-points, that structure's gap is zero in r²SCAN.", "No lower state came from starting with parallel or opposed spins."]}, "run_times": {"relaxation_and_ground_state": ["The learned potential PET-MAD, first guess at the structure, which DFT may not use (8 atoms): 20 s on 4 vCPUs (AMD EPYC).", "r²SCAN single point, 9 runs (8 atoms): from 11 s (60 k-points, spin-polarised) to 26 s (576 k-points) on 4 vCPUs (AMD EPYC), summing to 2.5 min.", "r²SCAN single point, 2 runs (16 atoms, 96 k-points, spin-polarised, light settings): 10 to 12 s each on 16 vCPUs (AMD EPYC).", "r²SCAN relaxation (8 atoms, 240 k-points, 4 steps): 10 s on 16 vCPUs (AMD EPYC).", "r²SCAN single point with band energies (8 atoms, 320 k-points, bands at 244 k-points): 9 s on 16 vCPUs (AMD EPYC).", "Together these used 22 vCPU-minutes."]}}